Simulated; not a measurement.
{"formula": "Co2TeO3", "space_group": "C2/c", "property": "effective masses", "method": {"name": "r²SCAN+U without spin–orbit coupling or phonons, as the bare bands' conductivity masses, averaged over each edge's carriers at 300 K", "program": "The DFT code and BoltzTraP2 26.3.1", "known_error": "We have no test on magnets, whose masses depend strongly on the functional and the U."}, "notes": ["A carrier's mass is the harmonic mean over directions.", "The distance to the next band is the least at one k-point, among the states within 0.1 eV of the edge.", "The moments are held in their order, which a real crystal may have lost at 300 K. Another order, even of nearly the same energy, can halve or double a heavy mass.", "These masses can depend strongly on the U, and with the same U two codes differed by a quarter in one of our tests. Real carriers in such a crystal may hop as small polarons, which are left out.", "The remaining notes are on the crystal's structure and ground state.", "In our tests on oxides, the gap in r²SCAN with a U missed measured ones by 0.5 eV on average, and was about as often too wide as too narrow.", "r²SCAN+U can choose the wrong magnetic order, or give one to a crystal that really has none."], "caution": "Some of these results are doubtful; see the notes after them.", "values": {"electron_mass_mₑ": 0.79, "electron_masses_by_direction_mₑ": {"along b": 0.64, "along c": 0.66, "normal to the bc plane": 1.4}, "electron_density_of_states_mass_mₑ": 2.2, "effective_density_of_conduction_states_at_300_K_per_cm3": 8.1e+19, "distance_to_the_next_conduction_band_of_its_spin_eV": 0.0, "hole_mass_mₑ": 1.1, "hole_masses_by_direction_mₑ": {"at 4° from c": 0.39, "along b": 6.1, "at 4° from the normal to the bc plane": 11}, "hole_density_of_states_mass_mₑ": 3.7, "effective_density_of_valence_states_at_300_K_per_cm3": 1.8e+20, "distance_to_the_next_valence_band_of_its_spin_eV": 0.0}, "structure": {"cell": {"a": 10.802, "b": 5.544, "c": 6.579, "beta": 121.24}, "sites": [["Co", "8f", 0.1817, 0.1299, 0.2776], ["Te", "4e", 0, 0.5805, 0.25], ["O", "4e", 0, 0.2216, 0.25], ["O", "8f", 0.2251, 0.4896, 0.3792]], "relaxed_in": "r²SCAN+U (U = 2.3 eV on Co)", "starting_structure": "a calculated one from the Alexandria database"}, "ground_state": {"method": "r²SCAN+U", "program": "dft", "energy_above_hull_meV_per_atom": 250, "magnetic_order": "antiferromagnetic"}, "notes_on_the_results": {"notes": ["The gap of these bands, 0.68 eV, is well under HSE06's, 1.17, but HSE06 can overstate the gaps of such compounds, so either may be the nearer.", "The magnetic cell is twice as large as the crystal's primitive cell. That folds the bands, so the next band can be the same one, brought from another wavevector."]}, "run_times": {"this_property": ["r²SCAN+U single point with band energies, 7 runs (24 atoms, 120 k-points, spin-polarised): from 18 s (bands at 2 k-points) to 1.8 min (bands at 320 k-points) on 16 vCPUs (AMD EPYC), summing to 7.5 min.", "BoltzTraP2, band interpolation and Boltzmann transport (24 atoms, 8 bands, 786 irreducible k-points): 26 s on 4 vCPUs (Intel Xeon).", "Together these used 2.0 vCPU-hours."]}}